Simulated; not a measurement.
{"formula": "Zn2MoO4(TeO3)", "space_group": "P2_1", "property": "spin–orbit splittings at the band edges", "method": {"name": "r²SCAN with spin–orbit coupling", "program": "dft", "known_error": "In our tests on 11 semiconductors with no atom heavier than tellurium, r²SCAN's split-off energies were typically 5% under the measured ones (in Carrier and Wei, arXiv:cond-mat/0403409), while its gaps are usually too narrow, and its spin splittings have had only one test against measurement (Sakano et al., arXiv:1205.3005)."}, "notes": ["The bands, and so the gap, were made self-consistent with spin–orbit coupling, with no atom moved.", "Coordinates of k are in the reciprocal axes of the conventional cell.", "The remaining notes are on the crystal's structure and ground state.", "In a wide-gap oxide of Ti, V, Nb, Ta, Mo or W, the gap in r²SCAN is typically 0 to 15% below the measured edge of absorption, by our tests."], "structure": {"cell": {"a": 5.163, "b": 8.43, "c": 7.267, "beta": 99.53}, "sites": [["Zn", "2a", 0.0233, 0, 0.2616], ["Zn", "2a", 0.4476, 0.176, 0.9859], ["Mo", "2a", 0.4227, 0.67, 0.4832], ["Te", "2a", 0.0141, 0.8886, 0.8574], ["O", "2a", 0.1882, 0.346, 0.954], ["O", "2a", 0.2057, 0.6972, 0.8689], ["O", "2a", 0.2212, 0.5204, 0.5522], ["O", "2a", 0.2454, 0.8484, 0.4473], ["O", "2a", 0.2522, 0.9891, 0.0487], ["O", "2a", 0.2872, 0.1935, 0.3453], ["O", "2a", 0.4966, 0.1096, 0.7337]], "relaxed_in": "r²SCAN", "starting_structure": "a measured one from the Crystallography Open Database"}, "values": {"r²SCAN_gap_without_the_coupling_eV": 3.82, "r²SCAN_gap_with_the_coupling_eV": 3.81, "valence_top_at": "near k = (0, 0.33, 0)", "conduction_bottom_at": "near k = (0.02, 0, 0.02)", "valence_spin_splitting_meV": 12, "conduction_spin_splitting_meV": 11, "conduction_spin_splitting_coefficient_α_eV_Å": 0.16}, "ground_state": {"method": "r²SCAN", "program": "dft", "energy_above_hull_meV_per_atom": 0, "magnetic_order": "none"}, "notes_on_the_results": {"notes": ["Without the coupling, neither edge is a threefold level that lies clear of the other bands, so no split-off energy is given.", "Spins at the valence edge: the band's two branches lie 12 meV apart. The edge lies 0.124 Å⁻¹ from the zone-boundary point k = (0, 0.5, 0), where time reversal makes them meet, and 19 meV higher than the band there. That is more than the splitting, so the edge has been moved by something else, and no linear coefficient describes it. Close to that point the band's branches part by 2αk, with α of 0.27 eV Å along [0 1 0] and next to nothing across it, which doesn't count as the edge's.", "Spins at the conduction edge: the band's two branches lie 11 meV apart. The edge lies 0.034 Å⁻¹ from Γ, where time reversal makes them meet, and 2.6 meV lower than the band there. Near Γ they part by 2αk, with a linear coefficient α of 0.16 eV Å roughly along [2 0 1] and 0.06 across it. The spins mix Rashba's pattern with a radial one. Their component along any one axis makes up at most 84% of their squared length, with each direction of k weighted by its splitting squared. By the same measure, Rashba's pattern makes up 18%."]}, "run_times": {"this_property": ["r²SCAN+SOC single point with band energies (22 atoms, 36 k-points, with a search for the band edges over many further k-points): 80 s on 16 vCPUs (AMD EPYC)."]}}